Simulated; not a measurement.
{"formula": "C8H6CaO5", "space_group": "P2_1/c", "property": "one free layer's structure and bands, and the energy to peel it off the crystal", "method": {"name": "r²SCAN+rVV10, with HSE06 for the gap that is marked so", "program": "dft", "known_error": "In our tests its exfoliation energies lay within the wide scatter of measurements for three crystals and 35% under the one measurement for a fourth, the gaps of 11 monolayers were on average a fifth narrower than tunnelling spectra give on a substrate (which itself narrows them), and the ionisation energies of three dichalcogenides were within 0.15 eV of the usual values on a substrate, so that with the narrow gaps their affinities came out 0.4 to 0.6 eV too large, while wide-gap BN's ionisation energy was 1.5 eV too small. Those tests were all without HSE06."}, "notes": ["X lies along the layer's a, and Y along its b.", "The layer's values leave out spin–orbit coupling.", "The shortest contact between the crystal's layers is H–H.", "The layer was relaxed with about 14 Å of vacuum between its images, keeping its symmetry, and wasn't tested for distortions or unstable vibrations. Its cell is converged to about 0.3% by its stress, with any steps made between relaxations in fixed cells.", "The space group and the ground state are the bulk crystal's, as are the sizes of the errors in the later notes, though their warnings about the method hold for the layer too.", "The remaining notes are on the crystal's structure and ground state.", "The gap in r²SCAN+rVV10 is typically 20 to 30% too narrow, by our tests."], "caution": "Some of these results are doubtful; see the notes after them.", "values": {"exfoliation_energy_meV_per_Å2": 16.2, "exfoliation_energy_meV_per_atom": 16, "layer_band_gap_eV": 4.03, "layer_gap_is_direct": null, "layer_least_direct_gap_eV": 4.05, "layer_least_direct_gap_at": "a point 0.6 of the way from Γ to X", "layer_band_gap_hse06_eV": 5.0, "layer_ionisation_energy_eV": 5.79, "layer_electron_affinity_eV": 1.75, "layer_magnetic_order": "none", "layer_thickness_between_outermost_nuclei_Å": 13.07, "layer_strain_when_freed_percent": {"least": -1.0, "greatest": -0.1}, "layer_spacing_in_the_crystal_Å": 10.95, "shortest_contact_between_layers_Å": 2.16}, "structure": {"free_layer": {"layer_group_in_its_standard_setting": "p2_1/b11", "cell": {"a": 6.626, "b": 11.633, "gamma": 90.0}, "columns": ["element", "x", "y", "height_Å"], "atoms": [["Ca", 0.1155, 0.1874, -0.62], ["Ca", 0.3845, 0.6874, -0.62], ["Ca", 0.6155, 0.3126, 0.62], ["Ca", 0.8845, 0.8126, 0.62], ["H", 0.7127, 0.9845, -6.533], ["H", 0.7873, 0.4845, -6.533], ["H", 0.071, 0.6179, -6.095], ["H", 0.429, 0.1179, -6.095], ["H", 0.5575, 0.4276, -4.696], ["H", 0.9425, 0.9276, -4.696], ["H", 0.1199, 0.6978, -3.807], ["H", 0.3801, 0.1978, -3.807], ["H", 0.1778, 0.4152, -1.893], ["H", 0.3222, 0.9152, -1.893], ["H", 0.5566, 0.8907, -1.791], ["H", 0.9434, 0.3907, -1.791], ["H", 0.0566, 0.6093, 1.791], ["H", 0.4434, 0.1093, 1.791], ["H", 0.6778, 0.0848, 1.893], ["H", 0.8222, 0.5848, 1.893], ["H", 0.6199, 0.8022, 3.807], ["H", 0.8801, 0.3022, 3.807], ["H", 0.0575, 0.0724, 4.696], ["H", 0.4425, 0.5724, 4.696], ["H", 0.571, 0.8821, 6.095], ["H", 0.929, 0.3821, 6.095], ["H", 0.2127, 0.5155, 6.533], ["H", 0.2873, 0.0155, 6.533], ["C", 0.6906, 0.0195, -5.54], ["C", 0.8094, 0.5195, -5.54], ["C", 0.5312, 0.0944, -5.295], ["C", 0.9688, 0.5944, -5.295], ["C", 0.679, 0.488, -4.513], ["C", 0.821, 0.9879, -4.513], ["C", 0.5029, 0.1391, -4.021], ["C", 0.9971, 0.6391, -4.021], ["C", 0.7071, 0.532, -3.235], ["C", 0.7929, 0.032, -3.235], ["C", 0.6347, 0.1092, -2.994], ["C", 0.8653, 0.6092, -2.994], ["C", 0.585, 0.4874, -2.077], ["C", 0.915, 0.9874, -2.077], ["C", 0.6145, 0.1631, -1.653], ["C", 0.8855, 0.6631, -1.653], ["C", 0.1145, 0.3369, 1.653], ["C", 0.3855, 0.8369, 1.653], ["C", 0.085, 0.0126, 2.077], ["C", 0.415, 0.5126, 2.077], ["C", 0.1347, 0.3908, 2.994], ["C", 0.3653, 0.8908, 2.994], ["C", 0.2071, 0.968, 3.235], ["C", 0.2929, 0.468, 3.235], ["C", 0.0029, 0.3609, 4.021], ["C", 0.4971, 0.8609, 4.021], ["C", 0.179, 0.012, 4.513], ["C", 0.321, 0.512, 4.513], ["C", 0.0312, 0.4056, 5.295], ["C", 0.4688, 0.9056, 5.295], ["C", 0.1906, 0.4805, 5.54], ["C", 0.3094, 0.9805, 5.54], ["O", 0.0966, 0.0175, -1.949], ["O", 0.4034, 0.5175, -1.949], ["O", 0.0757, 0.3549, -1.909], ["O", 0.4243, 0.8549, -1.909], ["O", 0.6793, 0.4205, -1.309], ["O", 0.8207, 0.9205, -1.309], ["O", 0.0542, 0.6995, -1.259], ["O", 0.4458, 0.1995, -1.259], ["O", 0.7287, 0.6751, -0.946], ["O", 0.7713, 0.1751, -0.946], ["O", 0.2287, 0.8249, 0.946], ["O", 0.2713, 0.3249, 0.946], ["O", 0.5542, 0.8005, 1.259], ["O", 0.9458, 0.3005, 1.259], ["O", 0.1793, 0.0795, 1.309], ["O", 0.3207, 0.5795, 1.309], ["O", 0.5757, 0.1451, 1.909], ["O", 0.9243, 0.6451, 1.909], ["O", 0.5966, 0.4825, 1.949], ["O", 0.9034, 0.9825, 1.949]], "relaxed_in": "r²SCAN+rVV10"}, "bulk_crystal": {"cell": {"a": 11.066, "b": 6.631, "c": 11.756, "beta": 98.19}, "sites": [["Ca", "4e", 0.0589, 0.1179, 0.1945], ["H", "4e", 0.1607, 0.5498, 0.9126], ["H", "4e", 0.1686, 0.1854, 0.4353], ["H", "4e", 0.353, 0.0977, 0.7609], ["H", "4e", 0.4197, 0.5878, 0.4692], ["H", "4e", 0.4073, 0.2012, 0.4408], ["H", "4e", 0.4391, 0.5505, 0.7929], ["C", "4e", 0.1513, 0.6175, 0.1881], ["C", "4e", 0.1855, 0.5955, 0.5108], ["C", "4e", 0.2733, 0.6385, 0.1511], ["C", "4e", 0.292, 0.7145, 0.57], ["C", "4e", 0.3698, 0.5165, 0.1992], ["C", "4e", 0.4068, 0.6941, 0.5364], ["C", "4e", 0.4854, 0.5427, 0.1686], ["C", "4e", 0.5034, 0.6863, 0.0862], ["O", "4e", 0.085, 0.7273, 0.6889], ["O", "4e", 0.1163, 0.0512, 0.7204], ["O", "4e", 0.1148, 0.6917, 0.4365], ["O", "4e", 0.1737, 0.0869, 0.0374], ["O", "4e", 0.1755, 0.081, 0.3782]], "relaxed_in": "r²SCAN+rVV10", "starting_structure": "a measured one from the Crystallography Open Database"}}, "ground_state": {"method": "r²SCAN+rVV10", "program": "dft", "energy_above_hull_meV_per_atom": 144, "magnetic_order": "none"}, "notes_on_the_results": {"notes": ["The layer's gap comes out indirect, with its valence top at Γ and its conduction bottom at a point 0.8 of the way from Γ to X, but by under 0.1 eV, too little for the method to settle.", "In HSE06, by the DFT code, at the same positions and without spin–orbit coupling, the layer's gap is 5.00 eV, direct or nearly so. The crystal's gap in HSE06 is 4.83 eV."]}, "run_times": {"this_property": ["r²SCAN+rVV10 single point, 5 runs (80 atoms): from 15 s (24 k-points) to 25 s (8 k-points, cell with vacuum) on 16 vCPUs (AMD EPYC), summing to 1.7 min.", "r²SCAN+rVV10 relaxation in a fixed cell, 4 runs (80 atoms, 8 k-points, cell with vacuum): from 47 s (7 steps) to 1.9 min (19 steps) on 16 vCPUs (AMD EPYC), summing to 5.7 min.", "r²SCAN+rVV10 single point with band energies, 2 runs (80 atoms, 8 k-points, cell with vacuum): 41 s (bands at 20 k-points) and 72 s (bands at 36 k-points) on 16 vCPUs (AMD EPYC).", "HSE06 single point with band energies, 2 runs (80 atoms): 43 s (12 k-points, bands at 4 k-points) and 67 s (4 k-points, bands at 2 k-points, cell with vacuum) on 32 vCPUs (AMD EPYC).", "Together these used 3.5 vCPU-hours."]}}